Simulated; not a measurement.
{"material": "AlN with In on 12.5% of the cation sites and Gd on 12.5% of the cation sites, stress-free", "series": ["AlN with 6 X on cation sites and 6 Gd on cation sites, in a cell of 48 formula units, stress-free: the element X changes", "AlN with 6 In on cation sites and 6 X on cation sites, in a cell of 48 formula units, stress-free: the element X changes", "AlN with n In on cation sites and n Gd on cation sites, in a cell of 48 formula units, stress-free: the number n changes"], "method": "Plane-wave PAW DFT in our DFT code, with static nuclei, in a neutral periodic cell of 48 formula units, Al36In6Gd6N48. Structures were searched with the learned potential PET-MAD, which also proposed the steps, and relaxed on r²SCAN+rVV10's forces at the k-point (¼, ¼, ¼). Values in r²SCAN, PBEsol and LDA are each relaxed again in that functional, on its own lattice, and HSE06's are single points on the r²SCAN+rVV10 structures. Energies, gaps and charges are taken on four k-points that include Γ, after a search for lower electronic states, which also tries spin in the main method, and in the others if the gap is narrow. A gap is between the last filled and the first empty level there, a defect's included. The smooth cutoff is centred at 570 eV, or 510 eV in HSE06. The cell's size and c/a are free, and it keeps its hexagonal or cubic shape. The cations are in one fixed quasi-random arrangement. The 4f shell of Gd is held in the core. Coordinations are Hoppe's effective ones, with their weighted bond lengths. The layered structure is the wurtzite's own cell, relaxed with each column's mean buckling held at zero, so it needn't be a minimum. Rock salt and zinc blende have a quasi-random arrangement of their own. Two cells' levels are lined up by the mean electrostatic potential at their N atoms. There is no vibrational, surface or interface energy.", "known_errors": ["The checks against measurements give mean differences, for r²SCAN+rVV10 unless another method is named. Our marks were set beforehand. A value's is in brackets, and changes between compositions or stresses have to be within 50% of their size, with 80% going the right way.", "The lattice constant a, against AlScN and GaScN films: 0.8% off on 13 values (mark 1%); the changes are 31% off; 9 of 9 go the right way. This met our marks.", "The ratio c/a, against AlScN, AlBN, GaScN and ZnMgO films: 0.9% off on 20 values (mark 1.5%); the changes are 33% off; 12 of 12 go the right way. This met our marks.", "The HSE06 gap, against AlScN, AlBN, AlYN and ZnMgO films: 12% off on 13 values (mark 10%); the changes are 39% off; 7 of 8 go the right way. This missed our marks.", "The dopant's share past which rock salt is lower than wurtzite, against where it first appears in films: 33% off on 4 values (mark 25%). This missed our marks. It's 49% against 35 to 40% in AlScN, 37% against 58% in ZnMgO, and 19% against 30% in AlCrN.", "Other dopants weren't checked, nor the effects of vacancies or strain.", "VASP's r²SCAN+rVV10 differs by 1% on 7 energies (of 339 meV per formula unit on average).", "In undoped crystals, on 33 energies (of 350 meV per formula unit on average), the differences from the RPA are 3% for r²SCAN+rVV10, 5% for r²SCAN, 9% for PBEsol, 6% for LDA and 4% for HSE06.", "A doped cell's stress-free phases are searched twice, the second time harder. So a lower form may remain.", "Another quasi-random arrangement of the dopants changed 36 energies between phases by 5% on average, and 27 meV per formula unit at most."], "energy_over_the_wurtzite_phase_meV_per_formula_unit": {"layered hexagonal (held flat)": {"r²SCAN+rVV10": 273.6, "r²SCAN": 282.1, "PBEsol": 233.4, "LDA": 236.1, "HSE06": 272.4, "methods_agree_on_the_sign": "yes"}, "rock salt": {"r²SCAN+rVV10": 444.5, "r²SCAN": 486.1, "PBEsol": 355.7, "LDA": 352.9, "HSE06": 456.5, "methods_agree_on_the_sign": "yes"}, "zinc blende": {"r²SCAN+rVV10": 54.7, "r²SCAN": 54.7, "PBEsol": 49.5, "LDA": 49.7, "HSE06": 58.7, "methods_agree_on_the_sign": "yes"}}, "lowest_of_these": {"r²SCAN+rVV10": "wurtzite", "r²SCAN": "wurtzite", "PBEsol": "wurtzite", "LDA": "wurtzite", "HSE06": "wurtzite"}, "changes": {"from": "AlN, stress-free", "the layered hexagonal (held flat) phase's energy over the wurtzite phase's, in meV per formula unit": {"r²SCAN+rVV10": 56.2, "r²SCAN": 54.7, "PBEsol": 48.7, "LDA": 54.9, "HSE06": 56.5, "methods_agree_on_the_sign": "yes"}, "the rock salt phase's energy over the wurtzite phase's, in meV per formula unit": {"r²SCAN+rVV10": 143.6, "r²SCAN": 143.9, "PBEsol": 147.0, "LDA": 158.9, "HSE06": 166.1, "methods_agree_on_the_sign": "yes"}, "the zinc blende phase's energy over the wurtzite phase's, in meV per formula unit": {"r²SCAN+rVV10": 6.8, "r²SCAN": 6.4, "PBEsol": 5.0, "LDA": 4.6, "HSE06": 6.4, "methods_agree_on_the_sign": "yes"}, "the wurtzite phase's gap, in eV": {"r²SCAN+rVV10": -1.87, "r²SCAN": -1.87, "PBEsol": -1.61, "LDA": -1.75, "HSE06": -1.84, "methods_agree_on_the_sign": "yes"}, "the wurtzite phase's last filled and first empty levels, in eV": {"HSE06": [0.43, -1.41]}}, "phases": {"wurtzite": {"search": "PET-MAD relaxed 51 starts, of which 51 kept this phase, and r²SCAN+rVV10 refined 2.", "r²SCAN+rVV10": {"a_A": 3.246, "c_A": 5.165, "c_over_a": 1.591, "mean_u": 0.3837, "least_and_most_buckling_of_a_column_A": [0.31, 0.72], "volume_per_cation_site_A3": 23.57, "by_element": {"Al": {"coordination": 4.0, "bond_A": 1.91, "bader_charge_e": 2.49}, "Gd": {"coordination": 4.0, "bond_A": 2.233, "bader_charge_e": 1.86}, "In": {"coordination": 4.0, "bond_A": 2.141, "bader_charge_e": 1.54}, "N": {"coordination": 3.6, "bond_A": 1.937, "bader_charge_e": -2.29}}}, "r²SCAN": {"a_A": 3.252, "c_A": 5.175}, "PBEsol": {"a_A": 3.251, "c_A": 5.17}, "LDA": {"a_A": 3.225, "c_A": 5.128}, "gap_eV": {"r²SCAN+rVV10": 3.02, "r²SCAN": 3.03, "PBEsol": 2.5, "LDA": 2.67, "HSE06": 3.79}}, "layered hexagonal (held flat)": {"r²SCAN+rVV10": {"a_A": 3.433, "c_A": 4.447, "c_over_a": 1.296, "mean_u": 0.5, "least_and_most_buckling_of_a_column_A": [0.0, 0.0], "volume_per_cation_site_A3": 22.69, "by_element": {"Al": {"coordination": 4.2, "bond_A": 1.955, "bader_charge_e": 2.5}, "Gd": {"coordination": 4.7, "bond_A": 2.258, "bader_charge_e": 1.86}, "In": {"coordination": 4.7, "bond_A": 2.173, "bader_charge_e": 1.61}, "N": {"coordination": 3.9, "bond_A": 1.989, "bader_charge_e": -2.31}}}, "r²SCAN": {"a_A": 3.436, "c_A": 4.462}, "PBEsol": {"a_A": 3.444, "c_A": 4.429}, "LDA": {"a_A": 3.417, "c_A": 4.387}, "gap_eV": {"r²SCAN+rVV10": 2.28, "r²SCAN": 2.29, "PBEsol": 1.84, "LDA": 2.03, "HSE06": 2.99}, "last_filled_and_first_empty_levels'_shifts_from_the_wurtzite_phase_eV": {"HSE06": [0.97, 0.17]}}, "rock salt": {"search": "PET-MAD relaxed 59 starts, of which 59 kept this phase, and r²SCAN+rVV10 refined 2.", "r²SCAN+rVV10": {"a_A": 4.294, "volume_per_cation_site_A3": 19.79, "by_element": {"Al": {"coordination": 5.3, "bond_A": 2.046, "bader_charge_e": 2.51}, "Gd": {"coordination": 5.9, "bond_A": 2.321, "bader_charge_e": 1.9}, "In": {"coordination": 5.7, "bond_A": 2.232, "bader_charge_e": 1.66}, "N": {"coordination": 5.1, "bond_A": 2.081, "bader_charge_e": -2.33}}}, "r²SCAN": {"a_A": 4.309}, "PBEsol": {"a_A": 4.292}, "LDA": {"a_A": 4.256}, "gap_eV": {"r²SCAN+rVV10": 2.89, "r²SCAN": 2.89, "PBEsol": 2.44, "LDA": 2.39, "HSE06": 3.61}, "last_filled_and_first_empty_levels'_shifts_from_the_wurtzite_phase_eV": {"HSE06": [0.59, 0.42]}}, "zinc blende": {"search": "PET-MAD relaxed 51 starts, of which 51 kept this phase, and r²SCAN+rVV10 refined 2.", "r²SCAN+rVV10": {"a_A": 4.555, "volume_per_cation_site_A3": 23.63, "by_element": {"Al": {"coordination": 4.0, "bond_A": 1.911, "bader_charge_e": 2.48}, "Gd": {"coordination": 4.0, "bond_A": 2.232, "bader_charge_e": 1.85}, "In": {"coordination": 4.0, "bond_A": 2.136, "bader_charge_e": 1.48}, "N": {"coordination": 3.6, "bond_A": 1.938, "bader_charge_e": -2.28}}}, "r²SCAN": {"a_A": 4.563}, "PBEsol": {"a_A": 4.561}, "LDA": {"a_A": 4.524}, "gap_eV": {"r²SCAN+rVV10": 2.91, "r²SCAN": 2.92, "PBEsol": 2.38, "LDA": 2.54, "HSE06": 3.67}, "last_filled_and_first_empty_levels'_shifts_from_the_wurtzite_phase_eV": {"HSE06": [-0.03, -0.15]}}}, "r²SCAN+rVV10_structure_of_the_wurtzite_phase": {"cell_A": [[9.739, 0.0, 0.0], [0.0, 11.246, 0.0], [0.0, 0.0, 10.33]], "fractional_positions": {"Al": "0.9985 0.0086 0.9965; 0.1559 0.2525 0.0029; 0.9966 0.1600 0.2479; 0.1622 0.4099 0.2419; 0.9909 0.0029 0.5011; 0.1478 0.2523 0.4955; 0.9941 0.1682 0.7492; 0.1529 0.4136 0.7562; 0.9976 0.4990 0.9929; 0.0057 0.6746 0.2560; 0.1583 0.9260 0.2617; 0.9915 0.4977 0.5054; 0.1564 0.7577 0.5050; 0.9871 0.6628 0.7430; 0.1562 0.9231 0.7448; 0.3268 0.1740 0.2624; 0.5057 0.4033 0.2578; 0.5122 0.2466 0.4893; 0.3318 0.4915 0.0048; 0.5039 0.7516 0.9950; 0.5049 0.9262 0.2586; 0.5077 0.7547 0.5119; 0.5065 0.9156 0.7459; 0.8386 0.2440 0.9922; 0.6743 0.1560 0.2635; 0.6770 0.9955 0.5007; 0.8342 0.2493 0.5069; 0.6784 0.1595 0.7386; 0.8375 0.4154 0.7512; 0.6655 0.5046 0.9930; 0.8349 0.7478 0.9912; 0.8448 0.9185 0.2511; 0.6765 0.5013 0.5119; 0.8336 0.7506 0.5065; 0.6757 0.6715 0.7522; 0.8391 0.9160 0.7460", "Gd": "0.1434 0.7542 0.9953; 0.5137 0.2523 0.0105; 0.3358 0.6678 0.2414; 0.3256 0.4935 0.4916; 0.8428 0.4108 0.2443; 0.6724 0.6739 0.2449", "In": "0.3315 0.0012 0.0086; 0.3337 0.0002 0.4931; 0.3263 0.1670 0.7421; 0.5058 0.4134 0.7437; 0.3304 0.6711 0.7530; 0.6770 0.9922 0.0009", "N": "0.0022 0.0029 0.1866; 0.1563 0.2460 0.1903; 0.9916 0.1636 0.4362; 0.1293 0.4069 0.4233; 0.9948 0.0069 0.6857; 0.1430 0.2581 0.6814; 0.0001 0.1699 0.9363; 0.1607 0.4151 0.9426; 0.0280 0.5213 0.1750; 0.1526 0.7699 0.2118; 0.9953 0.6636 0.4447; 0.1433 0.9171 0.4437; 0.9985 0.4994 0.6908; 0.1417 0.7590 0.6948; 0.9686 0.6478 0.9211; 0.1511 0.9381 0.9245; 0.3309 0.0067 0.2231; 0.5058 0.2364 0.2291; 0.3254 0.1910 0.4463; 0.5301 0.4101 0.4410; 0.3329 0.9803 0.6985; 0.5189 0.2353 0.6747; 0.3156 0.1806 0.9479; 0.5001 0.4368 0.9436; 0.3369 0.4642 0.1942; 0.5026 0.7829 0.1726; 0.3327 0.6937 0.4647; 0.5216 0.9110 0.4406; 0.3114 0.4890 0.7022; 0.5181 0.7546 0.6944; 0.3446 0.6574 0.9702; 0.4998 0.9058 0.9263; 0.6738 0.9967 0.2094; 0.8302 0.2229 0.1782; 0.6778 0.1597 0.4472; 0.8313 0.4146 0.4628; 0.6734 0.9950 0.6875; 0.8354 0.2514 0.6906; 0.6922 0.1633 0.9180; 0.8318 0.4115 0.9459; 0.6464 0.4874 0.1740; 0.8619 0.7628 0.1757; 0.6683 0.6656 0.4633; 0.8368 0.9118 0.4396; 0.6869 0.5105 0.6960; 0.8337 0.7542 0.6893; 0.6685 0.6706 0.9441; 0.8568 0.9063 0.9304"}}, "run_times": ["one phase's search with PET-MAD, and its r²SCAN+rVV10 relaxations in our DFT code, 6 runs (96 atoms): 139 to 229 s each on 8 vCPUs (AMD EPYC 9755, Intel Xeon).", "one route's r²SCAN+rVV10 relaxations and elastic bands in our DFT code, with starts and steps from PET-MAD (96 atoms): 785 s on 8 vCPUs (AMD EPYC 9755).", "r²SCAN+rVV10 single points in our DFT code, with a search for lower electronic states and Bader charges (96 atoms): 668 s on 8 vCPUs (AMD EPYC 9755).", "the phases, bands and saddle relaxed again in r²SCAN, in our DFT code, with steps from PET-MAD (96 atoms): 389 s on 8 vCPUs (AMD EPYC 9755).", "r²SCAN single points in our DFT code, with a search for lower electronic states (96 atoms): 257 s on 8 vCPUs (AMD EPYC 9755).", "the phases, bands and saddle relaxed again in PBEsol, in our DFT code, with steps from PET-MAD (96 atoms): 340 s on 8 vCPUs (AMD EPYC 9755).", "PBEsol single points in our DFT code, with a search for lower electronic states (96 atoms): 166 s on 8 vCPUs (AMD EPYC 9755).", "the phases, bands and saddle relaxed again in LDA, in our DFT code, with steps from PET-MAD (96 atoms): 430 s on 8 vCPUs (AMD EPYC 9755).", "LDA single points in our DFT code, with a search for lower electronic states (96 atoms): 149 s on 8 vCPUs (AMD EPYC 9755).", "HSE06 single points in our DFT code, with a search for lower electronic states (96 atoms): 36 s on one H100."]}